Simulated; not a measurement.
{"formula": "Ni2RuIrAl4", "space_group": "R-3m", "property": "orbital make-up of the electronic states", "method": {"name": "r²SCAN, with Löwdin's projections of the states", "program": "our DFT code", "known_error": "In our tests on 61 crystals, our DFT code and VASP agreed within 0.05 eV on a centre and 1 point on a share nine times in ten, but another choice of orbitals often changes a share by 10 to 60% of itself, and typically moves a centre by 0.1 eV, or by 0.3 for an early metal's d and 0.7 for a metal's p."}, "notes": ["Our DFT code projects the states on free atoms' orbitals, made orthogonal by Löwdin's method, and our own script averages over energy, so counts and shares are approximate.", "A shell's centre is the mean energy of the middle 80% of its filled states, over all its element's atoms, and its marks are the means around their 10% and 90% points. Its count includes its share of the bonds, so a formally empty shell has one too.", "Energies are from the Fermi level, and states are counted down to −12 eV, or −17 for Al 3p. A shell may have gaps between its marks, so its centre is a mean and needn't be a level. Weight in a distant band can pull a mark far out, and the centre too.", "Densities of states are of both spins, and are converged to about 5%, except beside narrow peaks and in dips. Those at the Fermi level are averaged over about 0.1 eV, so beside a steep edge they take in its tail.", "The rest of the states lies in shells that aren't named, such as most elements' outer s, or in no orbital, as between the atoms. Most metals' empty p shells aren't projected on, so their neighbours' counts and shares take in part of that weight.", "These states are calculated without spin–orbit coupling, which would split Ir 5d."], "caution": "The crystal's structure or ground state is in some doubt; see the notes after the results.", "values": {"filled_shells": {"Ni 3d": {"electrons_per_atom": 8.9, "centre_eV": -2.59, "lower_mark_eV": -4.3, "upper_mark_eV": -1.5}, "Ru 4d": {"electrons_per_atom": 7.8, "centre_eV": -2.87, "lower_mark_eV": -5.6, "upper_mark_eV": -1.2}, "Ir 5d": {"electrons_per_atom": 8.3, "centre_eV": -3.87, "lower_mark_eV": -6.3, "upper_mark_eV": -1.8}, "Al 3p": {"electrons_per_atom": 2.2, "centre_eV": -4.86, "lower_mark_eV": -8.6, "upper_mark_eV": -1.7}}, "states_at_the_fermi_level_per_eV_per_atom": 0.48, "mean_states_per_eV_per_atom_in_ranges_from_the_fermi_level": {"−1.5 to 0 eV": 0.32, "−0.3 to 0 eV": 0.39, "0 to 0.3 eV": 0.5, "0 to 1.5 eV": 0.39}, "shares_at_the_fermi_level_percent": {"Ni 3d": 36, "Al 3p": 20, "Ru 4d": 19, "Ir 5d": 14, "the rest": 10}, "states_at_the_fermi_level_per_eV_per_atom_of_its_element": {"Ni 3d": 0.69, "Ru 4d": 0.72, "Ir 5d": 0.56, "Al 3p": 0.2}}, "structure": {"cell": {"a": 4.151, "c": 20.357}, "sites": [["Ni", "6c", 0, 0, 0.2498], ["Ru", "3a", 0, 0, 0], ["Ir", "3b", 0, 0, 0.5], ["Al", "6c", 0, 0, 0.124], ["Al", "6c", 0, 0, 0.3742]], "relaxed_in": "r²SCAN", "starting_structure": "a calculated one from the Alexandria database"}, "ground_state": {"method": "r²SCAN", "program": "our DFT code", "energy_above_hull_meV_per_atom": 58, "magnetic_order": "ferromagnetic", "kind_of_order_is_decided_in_this_method": false}, "notes_on_the_results": {"notes": ["Within 1.5 eV of the Fermi level the density of states, per eV and atom and averaged over about 0.1 eV, is highest (0.76) at the lower end of that range. Within 1.5 eV of the Fermi level it is lowest (0.19) at −0.80 eV.", "The remaining notes are on the crystal's structure and ground state.", "The magnetic order is undecided, since the lowest states are too close to rank with confidence. DFT often gives a metal weak moments that the real one lacks, so this one's may not be real."]}, "run_times": {"this_property": ["Our DFT code, r²SCAN single point with density of states (8 atoms, 10×10×10 k-mesh, 19×19×19 k-mesh for the density of states, spin-polarised): 54 s on 16 vCPUs (AMD EPYC)."]}}